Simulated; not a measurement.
{"formula": "SbBO3", "space_group": "Cc", "property": "orbital make-up of the electronic states", "method": {"name": "r²SCAN+rVV10, with Löwdin's projections of the states", "program": "our DFT code", "known_error": "In our tests on 61 crystals, our DFT code and VASP agreed within 0.05 eV on a centre and 1 point on a share nine times in ten, but another choice of orbitals often changes a share by 10 to 60% of itself, and typically moves a centre by 0.1 eV, or by 0.3 for an early metal's d and 0.7 for a metal's p."}, "notes": ["Our DFT code projects the states on free atoms' orbitals, made orthogonal by Löwdin's method, and our own script averages over energy, so counts and shares are approximate.", "A shell's centre is the mean energy of the middle 80% of its filled states, over all its element's atoms, and its marks are the means around their 10% and 90% points. Its count includes its share of the bonds, so a formally empty shell has one too.", "What a shell has below the lowest energy that is counted, as in the 2s bands of N, O and F, is left out, so its count can be short.", "Energies are from the valence-band top, and states are counted down to −12 eV, or −17 for Sb 5s. A shell may have gaps between its marks, so its centre is a mean and needn't be a level. Weight in a distant band can pull a mark far out, and the centre too.", "The shares of the highest filled and the lowest empty state are means over any states that are degenerate with them. Those within 0.3 eV can differ, since a flatter band nearby can outweigh that state.", "The rest of the states lies in shells that aren't named, such as most elements' outer s, or in no orbital, as between the atoms.", "These states are calculated without spin–orbit coupling, which would split Sb 5p.", "The remaining notes are on the crystal's structure and ground state.", "The gap in r²SCAN+rVV10 is typically 20 to 30% too narrow, by our tests."], "structure": {"cell": {"a": 4.904, "b": 8.783, "c": 6.389, "beta": 96.12}, "sites": [["Sb", "4a", 0, 0.1587, 0], ["B", "4a", 0.0065, 0.473, 0.8324], ["O", "4a", 0.0665, 0.3219, 0.7949], ["O", "4a", 0.1972, 0.4188, 0.2935], ["O", "4a", 0.2555, 0.0073, 0.894]], "relaxed_in": "r²SCAN+rVV10", "starting_structure": "a calculated one from the Alexandria database"}, "values": {"filled_shells": {"Sb 5s": {"electrons_per_atom": 1.6, "centre_eV": -5.74, "lower_mark_eV": -9.7, "upper_mark_eV": -0.4}, "Sb 5p": {"electrons_per_atom": 1.4, "centre_eV": -4.04, "lower_mark_eV": -6.8, "upper_mark_eV": -0.6}, "B 2p": {"electrons_per_atom": 1.1, "centre_eV": -5.29, "lower_mark_eV": -7.8, "upper_mark_eV": -3.0}, "O 2p": {"electrons_per_atom": 5.0, "centre_eV": -3.61, "lower_mark_eV": -7.6, "upper_mark_eV": -1.2}}, "shares_within_0.3_eV_of_the_valence_band_top_percent": {"O 2p": 61, "Sb 5s": 23, "Sb 5p": 12, "B 2p": 2, "the rest": 2}, "shares_within_0.3_eV_of_the_conduction_band_bottom_percent": {"Sb 5p": 70, "O 2p": 11, "B 2p": 2, "the rest": 17}, "shares_of_the_highest_filled_state_percent": {"O 2p": 64, "Sb 5s": 22, "Sb 5p": 11, "B 2p": 1, "the rest": 2}, "shares_of_the_lowest_empty_state_percent": {"Sb 5p": 70, "O 2p": 10, "B 2p": 2, "the rest": 18}}, "ground_state": {"method": "r²SCAN+rVV10", "program": "our DFT code", "energy_above_hull_meV_per_atom": 93, "magnetic_order": "none"}, "notes_on_the_results": {"notes": ["The remaining notes are on the crystal's structure and ground state.", "Another structure of this formula, one built by analogy with a form of BiBO₃, in space group P2_1/c, lies 59 meV per atom below the crystal."]}, "run_times": {"this_property": ["Our DFT code, r²SCAN+rVV10 single point with density of states (10 atoms, 144 k-points, 1,521-point k-mesh for the density of states): 25 s on 16 vCPUs (AMD EPYC)."]}}